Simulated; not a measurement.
{"formula": "BaCoRuGe2", "space_group": "I-4m2", "property": "Mössbauer parameters", "of": {"nucleus": "99Ru"}, "method": {"name": "r²SCAN", "program": "dft", "known_error": "In our tests its isomer shifts missed 11 measured ones by 0.06 mm/s on average, of a range of 1.9."}, "notes": ["The parameters are for atoms at rest. Velocities are for the γ ray of 89.4 keV. The coupling is eQVzz, for the excited level's tabulated quadrupole moment Q of +231 mb (Stone, IAEA, INDC(NDS)-0833, 2021).", "The hyperfine field rests on the calculated magnetic order, leaves out its orbital and dipolar parts, which can be as large, and isn't given as a value. In our tests on two oxides, with parallel spins, it was 0.9 and 2.9 times the measured one.", "The isomer shift is against Ru metal, from the density at the nucleus by a straight line that is fitted to the measured shifts of 11 sites. Four of those are complex ions, which we calculated in salts of our own choice. We haven't compared this nucleus's calculated couplings with measured ones.", "The gradients are those of the magnetic state, whose order, uneven filling of the orbitals or slight distortion can give a site a gradient or an asymmetry that the structure's symmetry forbids.", "The remaining notes are on the crystal's structure and ground state.", "r²SCAN puts the magnetic metals Cr, Fe and Co too low in energy beside many of their compounds, so one that has been made can seem unstable, most of all where that element is among its competing phases."], "caution": "The crystal's structure or ground state is in some doubt; see the notes after the results.", "structure": {"cell": {"a": 4.185, "c": 11.68}, "sites": [["Ba", "2a", 0, 0, 0], ["Co", "2c", 0, 0.5, 0.25], ["Ru", "2d", 0, 0.5, 0.75], ["Ge", "4e", 0, 0, 0.346]], "relaxed_in": "r²SCAN", "starting_structure": "a calculated one from the Alexandria database"}, "values": {"sites": {"Ru": {"isomer_shift_mm_per_s": -0.38, "quadrupole_coupling_mm_per_s": 0.24, "Vzz_1e21_V_per_m2": 3.07, "asymmetry": 0.09, "Vzz_axis": "along c", "contact_hyperfine_field_T": null}}}, "ground_state": {"method": "r²SCAN", "program": "dft", "energy_above_hull_meV_per_atom": 53, "magnetic_order": "antiferromagnetic", "kind_of_order_is_decided_in_this_method": false}, "notes_on_the_results": {"notes": ["At Ru the calculation gives a contact hyperfine field of size 0.4 T.", "By Löwdin's projections, Ru's d orbitals hold 7.52 electrons, and dxy + dx²−y² − (dxz + dyz)/2 − dz² is −0.22, with z along the axis of Vzz. These counts move charge from anions to cations, so they compare only between sites with like neighbours, and to about 0.03 electron. A positive imbalance makes Vzz more positive, but uneven p orbitals, which aren't counted, often outweigh it.", "The remaining notes are on the crystal's structure and ground state.", "The magnetic order is undecided, since the lowest states are too close to rank with confidence. Only some starts reach its moments, and DFT often gives such a metal moments that the real one lacks, so this one's may not be real."]}, "run_times": {"this_property": ["r²SCAN single point with electric field gradients, 2 runs (10 atoms, spin-polarised): 1.8 min (972 k-points) and 3.6 min (1,920 k-points) on 16 vCPUs (AMD EPYC).", "r²SCAN single point (10 atoms, 576 k-points, spin-polarised): 79 s on 16 vCPUs (AMD EPYC).", "Together these used 1.8 vCPU-hours."]}}